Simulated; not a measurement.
{"formula": "InGa3P4", "space_group": "P-43m", "property": "infrared spectrum", "method": {"name": "r²SCAN, from the harmonic vibrations at Γ and the Born charges", "program": "dft", "known_error": "In our tests of r²SCAN on 200 measured infrared and Raman lines of 41 crystals, half of the frequencies were within 1.6% and nine in ten within 7%, soft ones worst, but no intensity was compared with a measurement."}, "notes": ["By symmetry, the optical modes are A1 + E, seen in Raman spectra alone; 4T2, seen in both Raman and infrared spectra; and 2T1, seen in neither.", "The lines are at their harmonic, transverse frequencies. Stability away from Γ wasn't calculated. Intensities are areas, averaged over directions and for a mole of the formula as it's written. A relative one has the largest as 100, and is null where symmetry forbids the line. Only the main shares of the kinetic energy are given. A line with no motion named may still stretch bonds.", "The remaining notes are on the crystal's structure and ground state.", "The gap in r²SCAN is typically 20 to 30% too narrow, by our tests."], "values": {"infrared_active_lines": 4, "strongest_line_cm-1": 340, "its_intensity_km_per_mol": 2694, "total_intensity_km_per_mol": 2754, "highest_polar_longitudinal_frequency_cm-1": 379, "lines": [{"frequency_cm-1": 87, "symmetry": "T2", "relative_intensity": 0, "raman_active": true, "kinetic_energy": "In 47%, Ga 36%, P 17%"}, {"frequency_cm-1": 106, "symmetry": "T1", "relative_intensity": null, "raman_active": false, "kinetic_energy": "Ga 82%, P 18%"}, {"frequency_cm-1": 233, "symmetry": "T2", "relative_intensity": 0, "raman_active": true, "kinetic_energy": "Ga 83%, In 16%"}, {"frequency_cm-1": 336, "symmetry": "T1", "relative_intensity": null, "raman_active": false, "kinetic_energy": "P 82%, Ga 18%", "motion": "stretches Ga–P"}, {"frequency_cm-1": 340, "symmetry": "T2", "relative_intensity": 100, "raman_active": true, "kinetic_energy": "P 71%, Ga 24%", "motion": "stretches Ga–P"}, {"frequency_cm-1": 349, "symmetry": "E", "relative_intensity": null, "raman_active": true, "kinetic_energy": "P 100%", "motion": "stretches Ga–P"}, {"frequency_cm-1": 351, "symmetry": "T2", "relative_intensity": 2, "raman_active": true, "kinetic_energy": "P 83%", "motion": "stretches Ga–P and In–P"}, {"frequency_cm-1": 368, "symmetry": "A1", "relative_intensity": null, "raman_active": true, "kinetic_energy": "P 100%", "motion": "stretches In–P"}]}, "structure": {"cell": {"a": 5.566}, "sites": [["In", "1a", 0, 0, 0], ["Ga", "3c", 0, 0.5, 0.5], ["P", "4e", 0.2602, 0.2602, 0.2602]], "relaxed_in": "r²SCAN", "starting_structure": "an ordered model of a disordered alloy, made by putting other elements into a structure from the Materials Project or the Crystallography Open Database and relaxing it with the learned potential PET-OMat"}, "ground_state": {"method": "r²SCAN", "program": "dft", "energy_above_hull_meV_per_atom": 25, "magnetic_order": "none"}, "notes_on_the_results": {"notes": ["The Born charges, as means over directions and each element's atoms, are 2.36 for In, 2.25 for Ga and −2.28 for P. A flat surface's strongest phonon polariton, at which the permittivity is −1, lies at 376 cm⁻¹."]}, "run_times": {"this_property": ["r²SCAN DFPT Γ-point phonons, permittivity and Born charges with their ground state (8 atoms, 5×5×5 k-mesh, 7×7×7 k-mesh for the density and further k-points of its own for the field's response): 20 s on 16 vCPUs (AMD EPYC)."]}}